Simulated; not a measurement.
{"formula": "RbPt2S3", "space_group": "P-3m1", "property": "effective masses", "method": {"name": "r²SCAN+rVV10 without spin–orbit coupling or phonons, as the bare bands' conductivity masses, averaged over each edge's carriers at 300 K", "program": "The DFT code and BoltzTraP2 26.3.1", "known_error": "In our tests against HSE06 with spin–orbit coupling, r²SCAN's mean masses were 8% off for the electrons of 12 semiconductors and 13% off for the holes of nine, which were mostly too light."}, "notes": ["A carrier's mass is the harmonic mean over directions.", "The distance to the next band is the least at one k-point, among the states within 0.1 eV of the edge.", "Spin–orbit coupling on its heavy atoms can change the masses markedly.", "Coordinates of k are in the reciprocal axes of the conventional cell.", "The remaining notes are on the crystal's structure and ground state.", "The gap in r²SCAN+rVV10 is typically 20 to 30% too narrow, by our tests."], "caution": "Some of these results are doubtful; see the notes after them.", "values": {"electron_mass_mₑ": 0.75, "electron_masses_by_direction_mₑ": {"in the ab plane": 0.51, "along c": 25}, "electron_density_of_states_mass_mₑ": 3.7, "effective_density_of_conduction_states_at_300_K_per_cm3": 1.8e+20, "conduction_bottom_at": "L", "distance_to_the_next_conduction_band_eV": 0.49, "hole_mass_mₑ": 2.0, "hole_masses_by_direction_mₑ": {"in the ab plane": 1.5, "along c": 6.2}, "hole_density_of_states_mass_mₑ": 7.9, "effective_density_of_valence_states_at_300_K_per_cm3": 5.5e+20, "valence_top_at": "near k = (0.27, 0.21, 0.49)", "distance_to_the_next_valence_band_eV": 0.03}, "structure": {"cell": {"a": 7.069, "c": 6.64}, "sites": [["Rb", "2d", "1/3", "2/3", 0.4144], ["Pt", "1a", 0, 0, 0], ["Pt", "3e", 0.5, 0, 0], ["S", "6i", 0.1697, 0.8303, 0.8226]], "relaxed_in": "r²SCAN+rVV10", "starting_structure": "a calculated one, made by putting other elements into a structure from the Materials Project or the Crystallography Open Database and relaxing it with the learned potential PET-OMat"}, "ground_state": {"method": "r²SCAN+rVV10", "program": "dft", "energy_above_hull_meV_per_atom": 0, "magnetic_order": "none"}, "notes_on_the_results": {"notes": ["With spin–orbit coupling the valence top is at Γ, so the holes' masses may differ from these."]}, "run_times": {"this_property": ["r²SCAN+rVV10 single point with band energies, 2 runs (12 atoms, 48 k-points): 8 s (bands at 1 k-point) and 16 s (bands at 27 k-points) on 4 vCPUs (Intel Xeon).", "r²SCAN+rVV10 single point with band energies, 5 runs (12 atoms, 48 k-points): from 12 s to 22 s (both of those: bands at 320 k-points) on 16 vCPUs (Intel Xeon), summing to 80 s.", "BoltzTraP2, band interpolation and Boltzmann transport (12 atoms, 8 bands, 667 irreducible k-points): 20 s on 4 vCPUs (AMD EPYC).", "Together these used 24 vCPU-minutes."]}}